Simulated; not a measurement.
{"formula": "La4SnSbN", "space_group": "Cmcm", "property": "a calculation that gave no result", "of": {"calculation": "magnetocrystalline anisotropy", "settings": {"functional": "r2SCAN", "self-consistent": false}}, "method": {"name": "magnetocrystalline anisotropy, for the crystal as relaxed in r²SCAN+rVV10", "program": "dft"}, "notes": ["The remaining notes are on the crystal's structure and ground state.", "r²SCAN+rVV10 can give a metal moments that are too large, or that the real one lacks, and can choose the wrong order."], "structure": {"cell": {"a": 6.884, "b": 17.501, "c": 6.898}, "sites": [["La", "4c", 0, 0.0758, 0.25], ["La", "4c", 0, 0.4176, 0.25], ["La", "8d", 0.25, 0.25, 0], ["Sn", "4c", 0, 0.6094, 0.25], ["Sb", "4c", 0, 0.8889, 0.25], ["N", "4c", 0, 0.2756, 0.25]], "relaxed_in": "r²SCAN+rVV10", "starting_structure": "a calculated one from the Alexandria database"}, "ground_state": {"method": "r²SCAN+rVV10", "program": "dft", "energy_above_hull_meV_per_atom": 68, "magnetic_order": "ferromagnetic"}, "notes_on_the_results": {"notes": ["The anisotropy is not settled, since the spins' response to spin–orbit coupling could not be solved."]}, "run_times": {"this_calculation": ["r²SCAN single point with force-theorem magnetic anisotropy, stopped by an error (14 atoms, 162 k-points, spin-polarised): 2.0 min on 16 vCPUs (AMD EPYC)."]}}